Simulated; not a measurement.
{"formula": "Ag2HgGeS4", "space_group": "Pc", "property": "Pockels effect", "method": {"name": "r²SCAN perturbation theory for χ⁽²⁾, the Raman tensors, the Born charges and the vibrations at Γ, in a clamped cell at 0 K and at low optical frequency", "program": "The DFT code, with our own scripts for combining those by Veithen, Gonze and Ghosez's formula", "known_error": "In our tests on three crystals whose gaps in r²SCAN are under 1.5 eV, CdSe's r was 0.9 times the measured one, GaAs's 1.4 times, and CuCl's had the wrong sign."}, "notes": ["r is in Voigt's notation, with x along a, y along b and z normal to both. Symmetry gives the entries that aren't listed, and all change sign in the inverted crystal.", "Each largest value is over all polarisations of the light and directions of the field. The field's sense, which isn't given, is the one that makes r positive, and its parts' signs follow that.", "A field E changes the refractive index n by −n³rE/2.", "The electrons' and the ions' parts are given for the six largest entries only.", "The tests that give the known error had no compound of Hg.", "The values leave out spin–orbit coupling.", "The remaining notes are on the crystal's structure and ground state.", "r²SCAN puts Cu's and Ag's filled d levels too high, so such a compound's gap is typically 0.6 to 1.1 eV too narrow, and can close."], "structure": {"cell": {"a": 6.661, "b": 6.928, "c": 10.405, "beta": 129.46}, "sites": [["Ag", "2a", 0, 0.1512, 0], ["Ag", "2a", 0.2283, 0.317, 0.7537], ["Hg", "2a", 0.7211, 0.3116, 0.2383], ["Ge", "2a", 0.491, 0.1822, 0.4975], ["S", "2a", 0.1596, 0.1835, 0.5001], ["S", "2a", 0.3676, 0.3322, 0.267], ["S", "2a", 0.6081, 0.1179, 0.9922], ["S", "2a", 0.8278, 0.3295, 0.7285]], "relaxed_in": "r²SCAN", "starting_structure": "a calculated one from the Materials Project"}, "values": {"largest_r_pm_per_V": 8.6, "largest_n3r_pm_per_V": 178, "largest_n3r_over_the_permittivity_along_the_field_pm_per_V": 13.7, "of_the_largest_r": {"light_polarised": "at θ = 81° from z and φ = 180° from x", "field": "at θ = 71° from z and φ = 180° from x", "electrons_part_pm_per_V": 4.85, "ions_part_pm_per_V": 3.75, "clamped_permittivity_along_the_field": 13.0, "vibrations_that_give_most": [{"frequency_cm-1": 124, "part_pm_per_V": 1.23, "kinetic_energy": "36% on Ge, 32% on Ag and 26% on S"}, {"frequency_cm-1": 56, "part_pm_per_V": 1.11, "kinetic_energy": "55% on Ag, 28% on Hg and 11% on Ge"}, {"frequency_cm-1": 249, "part_pm_per_V": 0.91, "kinetic_energy": "90% on S"}]}, "r_pm_per_V": {"r11": 7.5, "r21": -5.37, "r23": 5.14, "r13": -3.86, "r62": -3.65, "r42": 3.62, "r53": -3.38, "r31": -3.16, "r51": -2.98, "r33": -0.33}, "electrons_parts_pm_per_V": {"r11": 3.83, "r21": -1.51, "r23": 3.2, "r13": -2.38, "r62": -1.44, "r42": 3.24}, "ions_parts_pm_per_V": {"r11": 3.67, "r21": -3.86, "r23": 1.94, "r13": -1.49, "r62": -2.21, "r42": 0.38}, "refractive_indices_for_light_polarised": {"at θ = 5° from z and φ = 0° from x": 2.679, "along b": 2.699, "at θ = 85° from z and φ = 180° from x": 2.748}}, "ground_state": {"method": "r²SCAN", "program": "dft", "energy_above_hull_meV_per_atom": 0, "magnetic_order": "none"}, "notes_on_the_results": {"notes": ["The electrons' response keeps r²SCAN's own gap, which is about 0.9 eV on its k-mesh, though a mesh can miss the band edges. The cell is clamped, as above its acoustic resonances, so the part that a piezoelectric strain adds is left out.", "The product n³r is largest for about the same light and field as r.", "The ratio of n³r to the clamped permittivity along the field is largest for about the same light and field as r."]}, "run_times": {"this_property": ["r²SCAN DFPT Raman tensors and χ⁽²⁾ with their ground state (16 atoms, 48 k-points, 480-point k-mesh for the density and further k-points of its own for the field's response): 45 min on 16 vCPUs (AMD EPYC).", "r²SCAN DFPT Γ-point phonons, permittivity and Born charges with their ground state (16 atoms, 72 k-points, 294-point k-mesh for the density and further k-points of its own for the field's response): 9.4 min on 16 vCPUs (Intel Xeon).", "Together these used 14 vCPU-hours."]}}